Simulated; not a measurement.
{"film": "amorphous In–Ga–Sn–Zn oxide (In:Ga:Sn:Zn = 2:1:1:2)", "defect": "one added H", "series": "Added H atoms in amorphous In–Ga–Sn–Zn oxide (In:Ga:Sn:Zn = 2:1:1:2), from site to site", "method": "Plane-wave PAW DFT in our DFT code, at the one k-point (¼, ¼, ¼) and at the film's own fixed lattice. r²SCAN found the structures, with the middle of a smooth cutoff at 330 eV in the searches and then at 540 eV. HSE06, DD-PBE0 and HISS are single points at those structures, at 510 eV. DD-PBE0 has 1/ε∞ = 0.259 of exact exchange, by the film's calculated ε∞, and HISS is a double range-separated hybrid. An even number of electrons was relaxed without spin, and then tested for a lower magnetic state in r²SCAN, but in the hybrids only at saddles with a narrow gap. \"HSE06, relaxed\" is no single point, but has each structure converged again in HSE06. At each charge DFT relaxed starting structures about the site, and for a full shell that stayed there a learned potential proposed more. The lowest form at the site was taken, which needn't be the lowest in the cell. Where hops were searched, it then settled, step by step, into any lower minimum that it reaches with its electrons kept, either over less than 0.2 eV or, if that minimum is no hop away, by a way no higher than its lowest hop. Values are for the settled form unless they say otherwise. H was searched throughout one sphere, of radius 3.5 Å about an O, so its forms lie at different places. At +1 it's a hydroxyl. At −1 it was searched as H⁻ on metal, and separately as a hydroxyl beside two electrons that metals trap within 4.2 Å of the H, and a level takes the lower of those in each method unless it says otherwise. That second search mostly began by drawing two metals together as the O between them made way, or by making room for a lone pair on any Sn, Sb or Ge. It had no learned potential, hops or settling, so how fast its form arises is unknown, and charge 0 wasn't started from it. A hop moves an O or H by over 1.5 Å to another site, or changes what an H is bonded to. It keeps any trapped electrons at every minimum and saddle on its way, and in r²SCAN has a barrier back of at least 0.15 eV. Its barrier is r²SCAN's highest saddle over the start, with no zero-point energy or correction for images. Where it has several, those within 0.1 eV of that one were tested too, and some lower ones, as where its prefactor is large. Its rate adds the waiting time over any of them that lengthens the wait by a quarter or more in some method. An untested one may still be the slowest. A rate is along that one way, and counts no time in any minimum but the start. A hop's end may fall further. A single hop may be undone, so these aren't the activation energies of diffusion. Climbing-image nudged elastic bands (NEBs) ran towards the likeliest neighbouring minima. A saddle was sought at each hump, and any that converged was relaxed down both sides, until saddles, or NEBs with no hump, joined the two ends, or a few rounds had run. The lowest hops found are given, with each sort of end in turn. Rates are from harmonic transition-state theory with quantum modes and no thermal expansion, times Skodje and Truhlar's tunnelling factor for a parabolic barrier. A prefactor is one saddle's rate divided by exp(−barrier/kT), so it includes the zero-point energy, which the barrier leaves out. Every method's rate has r²SCAN's prefactor, in which any other mode within 15 cm⁻¹ of zero counts as 15. The modes are the whole cell's, at the lower cutoff. Structures and charges are r²SCAN's. A metal counts as bonded to O and to H within 2.65 and 2.45 Å for In, 2.35 and 2.2 Å for Ga, 2.6 and 2.35 Å for Sn and 2.5 and 2.25 Å for Zn. A bond to O is broken or made if it passes that by 0.15 Å on both sides. Coordinates are in Å from the O, the vacant site, the H or the middle of two H.", "film's_making": "The film is modelled by 6 cubic and periodic cells of 145 atoms, with no surface and no hydrogen of their own. They're fully oxidised (In at +3, Ga at +3, Sn at +4, Zn at +2), so no cation dopes them, and they have no carriers. A learned potential cooled each from a melt, at 30 K/ps from 1,900 to 700 K, at no pressure. Its cations began mixed at random, and cells so small can't show whether they would separate. 1 more of this film's cells was dropped for beginning to crystallise. r²SCAN relaxed the cells to zero pressure, though a cube keeps a shear stress, mostly of 1 to 2 GPa, and aged them: it put a vacancy (neutral, and +2) or a proton at each O, or a hydride beside each metal atom, relaxed, undid that and relaxed again, and kept forms that were over 0.04 eV lower with no O–O or metal–metal bond. A wider search can still find lower ones. A sputtered or ALD film isn't made so, and its structure may differ.", "known_errors": "A random sample of defects was repeated, across some tens of amorphous oxides of In or Sn with various other cations. At the same structures, 55 r²SCAN barriers differed in VASP by 0.04 eV (root mean square; 5% of their mean). Against the RPA at the same structures, 227 barriers differed by 14% of their mean in r²SCAN, 8% in HSE06, 7% in DD-PBE0 and 18% in HISS (root mean squares). On average r²SCAN's were 7% lower, and HISS's 7% higher. The following tests are of the same methods in amorphous In–Ga–Zn oxides, and not in this film. At 34 sites r²SCAN's search was repeated with twice the effort and another seed. Of their 50 lowest barriers, 37 stayed within 0.05 eV. The rest moved by a median of 24%, and three several-fold, mostly as the defect began in another form. At the full cutoff and with opposite finite differences, 12 hops' r²SCAN prefactors moved by 0.08 of a decade (root mean square; 20%), but the harmonic approximation itself wasn't tested. Converged again in cells eight times as large, in r²SCAN at the lower cutoff, 61 barriers moved by 0.10 eV (root mean square; 12% of their mean), and most where the defect rearranges the film widely. Nine more had saddles whose filled level lay over r²SCAN's conduction edge or within 0.3 eV of it, and at least four of those ionised. Even with their electrons kept at the defect, the nine fell by 25% on average (17% in HSE06 at those structures), and two by over 75%. ", "lab_check": "Nothing that this method gives for defects in this film has been checked against measurements. Against six measured amorphous oxides with Sn or Mg, HSE06's gaps were on average 31% too narrow, and HISS's and DD-PBE0's 12 and 15% off (root mean squares). What follows is of the same method in oxides of In, Ga and Zn alone. We found no measurement of single hops in a film, or of H⁻'s, so only H⁺'s long-range diffusion was tested. For H⁺ in crystalline In₂O₃, HSE06's diffusivity at 450 °C was 6 times the measured one, within our bar of 30 times, but its activation energy was 44% (0.21 eV) too high, which misses our bar of 25%. In amorphous InGaZnO₄, HSE06's diffusivity (a geometric mean of eight cells) was off from four measured ones by a factor of 12 (from the logarithms' root mean square), within the bar of 30, being about 12 times too low at 100 °C and 19 times too high at 400. Its activation energy was 54% (0.44 eV) over the slope through those four, which misses the bar of 25%, and the other methods' were 46 to 68% over. The search was widened after the first comparison, in which HSE06 had a factor of 14 and 61%. The four are from one study, by way of a later paper's figure, of films rich in H whose ratio we took to be 1:1:1, and don't lie on one line: deuterium's slope up to 200 °C is 0.89 eV, and H's from 300 °C is 1.29. In crystalline ZnO, where we set no bar as measured slopes disagree, HSE06's diffusivity at 300 °C was about 85 times two measured ones, which traps may lower. Models of films' anneals and transistors' drift that were built on like calculations have missed their tests against measurements.", "cell": {"atoms": "In20 Ga10 Sn10 Zn20 O85", "side_Å": 12.21, "film's_density_g/cm³": 6.36}, "site": "cell 6, site 74, an O that was chosen at random, apart from its cell's others", "charges": [{"charge": "+1", "start": {"hydrogen_is": "a hydroxyl", "hydrogen": [{"nearest_O_Å": 0.987, "next_O_Å": 1.79, "between_those_O_Å": 2.7, "nearest_O's_metals": "Ga at 1.82 Å (4 O), Ga at 2.20 Å (5 O)", "Bader_charge_e": 0.63}]}, "search": "31 relaxations at neighbouring places, 50 NEBs and 48 saddles", "hops": [{"hop": "the proton moves to another O", "saddles_on_the_way": 3, "at_the_highest": "a rearrangement on the way", "H_moves_Å": [1.13], "film's_change": {"furthest_move": "O by 0.97 Å", "move_over_0.5_Å": "3 O, 1 Ga, 1 Sn and 1 Zn", "bonds_broken": "1 In–O, 1 Ga–O, 1 Sn–O and 2 Zn–O", "bonds_made": "2 Ga–O, 1 Sn–O and 1 Zn–O"}, "saddle": {"its_unstable_mode_moves_most": "O", "hydrogen": [{"nearest_O_Å": 0.977, "next_O_Å": 1.95, "between_those_O_Å": 2.72, "nearest_O's_metals": "Sn at 2.06 Å (6 O), In at 2.26 Å (7 O), Zn at 2.38 Å (6 O)", "Bader_charge_e": 0.61}], "moving_O's_metals": "Zn at 1.99 Å (6 O), Ga at 2.02 Å (5 O), In at 2.07 Å (6 O)", "atoms_within_3.5_Å_of_the_moving_O_xyz": "O 0.00 0.00 0.00; Zn -0.63 -0.75 -1.73; Ga 1.18 1.64 0.03; In 1.15 -1.05 1.36; H 1.92 -0.37 -1.58; Sn -2.24 -0.76 1.26; O 1.38 0.94 2.16; O 1.43 1.50 -1.83; O -0.14 2.76 0.59; O -1.50 1.01 -2.23; O 1.68 -1.20 -2.04; O -0.82 -1.82 2.11; O -2.61 -1.22 -0.64; O -2.14 1.16 1.71; In -1.91 2.34 -0.53; O 1.13 -3.03 0.36; O 3.22 -1.17 0.20; In -0.45 1.92 2.84", "imaginary_wavenumber_cm⁻¹": 68}, "end": {"hydrogen_is": "a hydroxyl", "hydrogen": [{"nearest_O_Å": 0.992, "next_O_Å": 1.74, "between_those_O_Å": 2.67, "nearest_O's_metals": "Sn at 2.04 Å (6 O), In at 2.18 Å (5 O)", "Bader_charge_e": 0.62}]}, "end_over_the_start_eV": {"r²SCAN": 0.01, "HSE06": 0.04, "DD-PBE0": 0.04, "HISS": 0.06}, "barrier's_range_across_methods": {"eV": 0.21, "percent_of_their_mean": 62}, "zero-point_change_eV": -0.06, "rates": {"100 °C": {"prefactor_THz": 15.0, "log10_of_the_rate_per_second": {"r²SCAN": 10.0, "HSE06": 8.9, "DD-PBE0": 8.8, "HISS": 7.2}, "range_in_decades": 2.8, "H's_rate_over_D's": 1.0}, "250 °C": {"prefactor_THz": 12.0, "log10_of_the_rate_per_second": {"r²SCAN": 10.8, "HSE06": 10.0, "DD-PBE0": 10.0, "HISS": 8.8}, "range_in_decades": 2.0, "H's_rate_over_D's": 1.0}, "400 °C": {"prefactor_THz": 11.0, "log10_of_the_rate_per_second": {"r²SCAN": 11.3, "HSE06": 10.7, "DD-PBE0": 10.6, "HISS": 9.7}, "range_in_decades": 1.5, "H's_rate_over_D's": 1.0}}, "notes": ["At the saddle, relaxing in HSE06 led to another structure, with a move of 0.7 Å, so that has no value.", "At the end, relaxing in HSE06 led to another structure, with a move of 0.8 Å, so that has no value."]}, {"hop": "the proton moves to another O", "saddles_on_the_way": 4, "H_moves_Å": [3.58], "film's_change": {"furthest_move": "Zn by 0.99 Å", "move_over_0.5_Å": "3 Zn, 7 O, 3 Ga and 1 Sn", "bonds_broken": "3 In–O, 1 Sn–O and 2 Zn–O", "bonds_made": "3 In–O, 4 Ga–O, 1 Sn–O and 5 Zn–O"}, "saddle": {"its_unstable_mode_moves_most": "H", "hydrogen": [{"nearest_O_Å": 1.164, "next_O_Å": 1.28, "between_those_O_Å": 2.37, "nearest_O's_metals": "Ga at 1.95 Å (6 O), Zn at 1.99 Å (5 O), Sn at 2.26 Å (6 O)", "Bader_charge_e": 0.59}], "atoms_within_3.5_Å_of_the_moving_H_xyz": "H 0.00 0.00 0.00; O -0.79 0.63 -0.57; O 0.84 -0.96 0.08; Ga -0.74 -1.09 -1.49; Zn 0.43 2.18 -0.30; Ga 0.68 -1.20 1.97; Ga 2.30 -0.37 -1.21; O -0.71 -0.13 2.53; O 2.46 1.23 -0.15; O -2.06 -1.84 -0.30; O 0.96 -0.99 -2.49; In -2.54 -0.72 1.54; O 0.37 2.85 1.56; O -2.56 1.47 1.47; O 2.23 -0.10 2.44; Sn -2.65 1.93 -0.50; O -0.31 -2.80 1.76; O 0.64 2.58 -2.27", "imaginary_wavenumber_cm⁻¹": 812}, "end": {"hydrogen_is": "a hydroxyl", "hydrogen": [{"nearest_O_Å": 1.034, "next_O_Å": 1.51, "between_those_O_Å": 2.54, "nearest_O's_metals": "Ga at 1.93 Å (5 O), Zn at 2.00 Å (5 O), Sn at 2.24 Å (6 O)", "Bader_charge_e": 0.62}]}, "end_over_the_start_eV": {"r²SCAN": 0.38, "HSE06": 0.48, "DD-PBE0": 0.5, "HISS": 0.79, "HSE06, relaxed": 0.5}, "barrier_eV": {"HSE06": 1.25, "DD-PBE0": 1.28, "HISS": 1.66, "HSE06, relaxed": 1.25}, "barrier's_range_across_methods": {"eV": 0.54, "percent_of_their_mean": 41}, "zero-point_change_eV": -0.22, "other_saddles_that_slow_it": [{"over_r²SCAN's_highest_eV": {"r²SCAN": -0.14, "HSE06": -0.21, "DD-PBE0": -0.23, "HISS": -0.48}, "imaginary_wavenumber_cm⁻¹": 525, "zero-point_change_eV": -0.04, "prefactor_THz": {"100 °C": 190.0, "250 °C": 170.0, "400 °C": 170.0}}, {"over_r²SCAN's_highest_eV": {"r²SCAN": -0.25, "HSE06": -0.25, "DD-PBE0": -0.25, "HISS": -0.31}, "imaginary_wavenumber_cm⁻¹": 54, "zero-point_change_eV": -0.08, "prefactor_THz": {"100 °C": 460.0, "250 °C": 340.0, "400 °C": 300.0}}], "rates": {"100 °C": {"prefactor_THz": 57000.0, "log10_of_the_rate_per_second": {"r²SCAN": 1.0, "HSE06": -0.3, "DD-PBE0": -0.6, "HISS": -5.7, "HSE06, relaxed": -0.4}, "range_in_decades": 6.6, "H's_rate_over_D's": 1.8}, "250 °C": {"prefactor_THz": 12000.0, "log10_of_the_rate_per_second": {"r²SCAN": 4.7, "HSE06": 3.8, "DD-PBE0": 3.6, "HISS": 0.1, "HSE06, relaxed": 3.7}, "range_in_decades": 4.6, "H's_rate_over_D's": 1.6}, "400 °C": {"prefactor_THz": 5600.0, "log10_of_the_rate_per_second": {"r²SCAN": 6.8, "HSE06": 6.1, "DD-PBE0": 5.9, "HISS": 3.3, "HSE06, relaxed": 6.0}, "range_in_decades": 3.5, "H's_rate_over_D's": 1.5}}, "notes": ["Its prefactor is unusually large, as the modes are much softer at the saddle. The harmonic rate may be too high.", "Its rates, and H's over D's (in r²SCAN), count the other saddles given too, while the barrier and the prefactor beside them are those of r²SCAN's highest alone. A height over it is from single points at both saddles, as the search left them, with spin tested only at a narrow gap. Relaxed HSE06 takes HSE06's."]}, {"hop": "the proton moves to another O", "saddles_on_the_way": 4, "H_moves_Å": [4.98], "film's_change": {"furthest_move": "O by 1.35 Å", "move_over_0.5_Å": "4 O, 1 Ga and 1 Sn", "bonds_broken": "3 In–O, 2 Ga–O and 1 Sn–O", "bonds_made": "2 In–O, 3 Ga–O, 1 Sn–O and 1 Zn–O"}, "saddle": {"its_unstable_mode_moves_most": "H", "hydrogen": [{"nearest_O_Å": 1.057, "next_O_Å": 1.42, "between_those_O_Å": 2.42, "nearest_O's_metals": "Ga at 1.91 Å (5 O), Zn at 2.15 Å (5 O), Zn at 2.19 Å (5 O)", "Bader_charge_e": 0.61}], "atoms_within_3.5_Å_of_the_moving_H_xyz": "H 0.00 0.00 0.00; O 0.46 0.95 -0.05; O -0.03 -1.40 0.23; Ga 1.69 0.10 1.15; Zn -1.67 1.30 -0.39; Ga 0.61 -1.91 -1.36; O 0.41 -0.80 2.52; Ga -1.02 -1.95 1.77; O 1.33 -0.59 -2.43; O -2.80 -0.27 -0.61; Zn 0.25 2.65 1.26; O -1.60 2.01 1.49; O -1.31 1.49 -2.42; Ga 0.28 0.80 -3.17; O 1.61 1.59 2.40; O -1.01 -2.28 -2.25; O 3.23 1.14 0.01", "imaginary_wavenumber_cm⁻¹": 127}, "end": {"hydrogen_is": "a hydroxyl", "hydrogen": [{"nearest_O_Å": 0.967, "next_O_Å": 2.24, "between_those_O_Å": 2.93, "nearest_O's_metals": "Ga at 1.95 Å (5 O), Zn at 2.10 Å (5 O), Zn at 2.11 Å (5 O)", "Bader_charge_e": 0.58}]}, "end_over_the_start_eV": {"r²SCAN": 0.64, "HSE06": 0.66, "DD-PBE0": 0.67, "HISS": 0.78, "HSE06, relaxed": 0.67}, "barrier_eV": {"HSE06": 1.47, "DD-PBE0": 1.49, "HISS": 1.72, "HSE06, relaxed": 1.46}, "barrier's_range_across_methods": {"eV": 0.28, "percent_of_their_mean": 18}, "zero-point_change_eV": -0.11, "rates": {"100 °C": {"prefactor_THz": 310.0, "log10_of_the_rate_per_second": {"r²SCAN": -5.0, "HSE06": -5.4, "DD-PBE0": -5.7, "HISS": -8.8, "HSE06, relaxed": -5.2}, "range_in_decades": 3.8, "H's_rate_over_D's": 1.6}, "250 °C": {"prefactor_THz": 150.0, "log10_of_the_rate_per_second": {"r²SCAN": 0.3, "HSE06": 0.0, "DD-PBE0": -0.2, "HISS": -2.4, "HSE06, relaxed": 0.1}, "range_in_decades": 2.7, "H's_rate_over_D's": 1.4}, "400 °C": {"prefactor_THz": 100.0, "log10_of_the_rate_per_second": {"r²SCAN": 3.2, "HSE06": 3.0, "DD-PBE0": 2.8, "HISS": 1.1, "HSE06, relaxed": 3.1}, "range_in_decades": 2.1, "H's_rate_over_D's": 1.3}}}], "notes": ["It also shifts to and from a neighbouring place, over less than 0.2 eV and with too low a barrier back to count as a hop."]}, {"charge": "−1", "start": {"hydrogen_is": "H on metal", "hydrogen": [{"nearest_O_Å": 2.311, "its_metals": "Zn at 1.75 Å (4 O), In at 1.76 Å (4 O)", "Bader_charge_e": -0.4}]}, "search": "42 relaxations at neighbouring places, 14 NEBs and 18 saddles", "ionising": "It can give electrons to the conduction band, as it becomes a hydroxyl. In r²SCAN the lowest such way found has its top 0.82 eV over the start. That is only an upper bound, and has no rate, since the band lies well over its true edge at this k-point.", "hops": [{"hop": "from H on metal to a hydroxyl", "saddles_on_the_way": 2, "H_moves_Å": [1.91], "film's_change": {"furthest_move": "O by 1.21 Å", "move_over_0.5_Å": "4 O and 1 In", "bonds_broken": "1 In–O, 1 Ga–O and 1 Zn–O", "bonds_made": "1 In–O and 1 Zn–O"}, "saddle": {"its_unstable_mode_moves_most": "H", "hydrogen": [{"nearest_O_Å": 1.505, "its_metals": "In at 1.95 Å (4 O), In at 2.07 Å (5 O)", "Bader_charge_e": -0.09}], "imaginary_wavenumber_cm⁻¹": 1099}, "end": {"hydrogen_is": "a hydroxyl", "hydrogen": [{"nearest_O_Å": 0.976, "next_O_Å": 2.42, "between_those_O_Å": 2.94, "nearest_O's_metals": "Sn at 2.12 Å (5 O), In at 2.25 Å (7 O)", "Bader_charge_e": 0.51}], "trapped_electrons": {"of_the_highest_filled_level": "In with 4 O has 13% (and gains 0.53 e), In with 5 O has 13% (and gains 0.50 e)", "closest_of_those_metals": "In–In at 2.72 Å, against 3.06 in the perfect film"}}, "end_over_the_start_eV": {"r²SCAN": -0.2, "HSE06": -0.29, "DD-PBE0": -0.28, "HISS": -0.18, "HSE06, relaxed": -0.26}, "barrier_eV": {"HSE06": 0.83, "DD-PBE0": 0.85, "HISS": 1.01, "HSE06, relaxed": 0.86}, "barrier's_range_across_methods": {"eV": 0.19, "percent_of_their_mean": 22}, "zero-point_change_eV": -0.09, "rates": {"100 °C": {"prefactor_THz": 59.0, "log10_of_the_rate_per_second": {"r²SCAN": 2.8, "HSE06": 2.5, "DD-PBE0": 2.3, "HISS": 0.2, "HSE06, relaxed": 2.1}, "range_in_decades": 2.6, "H's_rate_over_D's": 3.2}, "250 °C": {"prefactor_THz": 23.0, "log10_of_the_rate_per_second": {"r²SCAN": 5.5, "HSE06": 5.3, "DD-PBE0": 5.2, "HISS": 3.7, "HSE06, relaxed": 5.0}, "range_in_decades": 1.9, "H's_rate_over_D's": 2.1}, "400 °C": {"prefactor_THz": 15.0, "log10_of_the_rate_per_second": {"r²SCAN": 7.1, "HSE06": 6.9, "DD-PBE0": 6.8, "HISS": 5.7, "HSE06, relaxed": 6.7}, "range_in_decades": 1.5, "H's_rate_over_D's": 1.8}}, "notes": ["At the end, in r²SCAN, the highest filled level lies over the conduction edge or within 0.3 eV of it, so in a larger cell the band may take its electrons."]}, {"hop": "H moves among the metals, but ends on the same ones", "saddles_on_the_way": 1, "at_the_highest": "a rearrangement on the way", "H_moves_Å": [1.74], "film's_change": {"furthest_move": "O by 1.53 Å", "move_over_0.5_Å": "3 O and 1 In", "bonds_broken": "2 In–O, 1 Ga–O and 1 Zn–O", "bonds_made": "5 In–O and 1 Zn–O"}, "saddle": {"its_unstable_mode_moves_most": "O", "hydrogen": [{"nearest_O_Å": 2.375, "its_metals": "In at 1.74 Å (5 O), Zn at 2.02 Å (4 O)", "Bader_charge_e": -0.38}], "moving_O's_metals": "Ga at 1.89 Å (5 O), In at 2.15 Å (5 O), In at 2.45 Å (6 O)", "atoms_within_3.5_Å_of_the_moving_O_xyz": "O 0.00 0.00 0.00; Ga 0.50 -1.80 0.28; In 0.85 1.54 1.23; In 1.68 0.62 -1.67; Zn -2.46 0.03 0.59; O 2.57 0.96 0.28; O 0.40 -1.47 2.43; O 0.34 2.40 -1.60; O 0.56 -2.40 -1.54; O -0.94 0.39 -2.92; Ga -1.39 1.96 -2.06; O -2.69 1.65 -0.76; O -0.80 -3.16 0.48; O 2.30 -2.33 0.85; O -3.17 -1.15 -0.83", "imaginary_wavenumber_cm⁻¹": 107}, "end": {"hydrogen_is": "H on metal", "hydrogen": [{"nearest_O_Å": 2.393, "its_metals": "In at 1.76 Å (5 O), Zn at 2.02 Å (4 O)", "Bader_charge_e": -0.39}]}, "end_over_the_start_eV": {"r²SCAN": 0.78, "HSE06": 0.74, "DD-PBE0": 0.74, "HISS": 0.85, "HSE06, relaxed": 0.76}, "barrier_eV": {"HSE06": 0.97, "DD-PBE0": 0.97, "HISS": 1.18, "HSE06, relaxed": 0.99}, "barrier's_range_across_methods": {"eV": 0.23, "percent_of_their_mean": 23}, "zero-point_change_eV": -0.07, "rates": {"100 °C": {"prefactor_THz": 200.0, "log10_of_the_rate_per_second": {"r²SCAN": 1.5, "HSE06": 1.2, "DD-PBE0": 1.1, "HISS": -1.6, "HSE06, relaxed": 1.0}, "range_in_decades": 3.1, "H's_rate_over_D's": 1.1}, "250 °C": {"prefactor_THz": 150.0, "log10_of_the_rate_per_second": {"r²SCAN": 5.1, "HSE06": 4.9, "DD-PBE0": 4.8, "HISS": 2.9, "HSE06, relaxed": 4.7}, "range_in_decades": 2.2, "H's_rate_over_D's": 1.0}, "400 °C": {"prefactor_THz": 140.0, "log10_of_the_rate_per_second": {"r²SCAN": 7.0, "HSE06": 6.9, "DD-PBE0": 6.9, "HISS": 5.3, "HSE06, relaxed": 6.8}, "range_in_decades": 1.7, "H's_rate_over_D's": 1.0}}}]}], "note_on_the_runs": "A run of rough relaxations has up to four, with the time of all and the steps of the longest.", "run_times": ["rough r²SCAN relaxations of a search, in our DFT code, 20 runs (146 atoms): 181 to 1,698 s each on 4 vCPUs (AMD EPYC, Intel Xeon).", "rough r²SCAN bands, with their saddles and descents, in our DFT code, 64 runs (146 atoms): 160 to 6,834 s each on 4 vCPUs (AMD EPYC, Intel Xeon).", "r²SCAN saddle search and single point, in our DFT code, 6 runs (146 atoms): 137 to 686 s each on 8 vCPUs (AMD EPYC, Intel Xeon).", "single points in HSE06, DD-PBE0, HISS, with the search for lower states, in our DFT code, 10 runs (146 atoms): 38 to 70 s each on one H100.", "HSE06 saddle search and single point, in our DFT code, 5 runs (146 atoms): 27 to 53 s each on one H100.", "r²SCAN relaxation and single point, in our DFT code, 5 runs (146 atoms): 183 to 318 s each on 8 vCPUs (AMD EPYC, Intel Xeon).", "HSE06 relaxation and single point, in our DFT code, 5 runs (146 atoms): 22 to 46 s each on one H100.", "the whole cell's rough r²SCAN force constants, by finite differences, in our DFT code, 10 runs (146 atoms): 129 to 174 s each on one H100.", "single points in r²SCAN, HSE06, DD-PBE0, HISS, with the search for lower states, in our DFT code, 5 runs (146 atoms): 42 to 53 s each on one H100."]}